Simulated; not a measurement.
{"formula": "NaI", "space_group": "Fm-3m", "property": "relaxed structure and ground state", "method": {"name": "PBE0", "program": "dft", "in_general": "The crystal is relaxed with density functional theory in a plane-wave PAW code, using PBE0, a hybrid functional with a quarter of exact exchange, with spin. DFT starts from a learned potential's guess (PET-MAD or PET-OMat) where that lies near the starting structure, and from the starting structure too where the guess goes far. A few collinear magnetic orders are tried wherever a moment survives, and the relaxation keeps the starting symmetry unless such an order lowers it. All this is at 0 K, for perfectly ordered crystals, without zero-point energy, spin–orbit coupling, a Hubbard U or long-range dispersion forces. Here r²SCAN relaxes each crystal first and searches its magnetic orders. PBE0 then relaxes it again on a coarser k-mesh, and its energy is corrected to the usual mesh by the change that r²SCAN shows between the two. In HSE06, where we tested it, that leaves an error of about 2 meV per atom in an insulator, and up to 20 in a metal. Where both functionals give a crystal no moments and a gap of over 0.15 eV, and r²SCAN shows that the coarser mesh displaces its structure, that is corrected in the same way.", "caveats": ["Spin–orbit coupling, which is left out, may narrow this gap. In our tests on 207 iodides, pooled over methods from PBE and r²SCAN to hybrids and G₀W₀, it took 0.2 eV off the gap in the median, and up to 0.5."]}, "structure": {"cell": {"a": 6.488}, "sites": [["Na", "4a", 0, 0, 0], ["I", "4b", 0.5, 0.5, 0.5]], "relaxed_in": "PBE0", "starting_structure": "a measured one from the Crystallography Open Database", "before_relaxation": {"space_group": "Fm-3m", "cell": {"a": 6.473}, "sites": [["Na", "4a", 0, 0, 0], ["I", "4b", 0.5, 0.5, 0.5]]}}, "values": {"volume_Å3_per_atom": 34.14, "density_g_per_cm3": 3.65, "formation_energy_eV_per_atom": -1.425, "band_gap_eV": 5.33, "least_direct_gap_eV": 5.33, "magnetic_order": "none"}, "measured": ["Measured at an unlisted temperature: a = 6.473 Å (Wyckoff, Crystal Structures, volume 1, 1963; COD 9008681). The relaxed volume is 0.7% larger."], "notes_on_the_results": {"notes": ["Relaxed NaI: space group Fm-3m, 2 atoms in the primitive cell, 34.14 Å³ per atom, 3.65 g/cm³", "Neighbours: Na has 6 I at 3.24 Å [NaI₆ octahedron]. I has 6 Na at 3.24 Å.", "Formation energy: −1.425 eV per atom, from bcc Na (space group Im-3m) and solid I₂ (space group Cmce).", "Magnetism: no moments.", "r²SCAN had relaxed the crystal to 33.71 Å³ per atom.", "Band gap (PBE0): 5.33 eV, direct, at Γ. Spin–orbit coupling, which is left out, may narrow this gap. In our tests on 207 iodides, pooled over methods from PBE and r²SCAN to hybrids and G₀W₀, it took 0.2 eV off the gap in the median, and up to 0.5. On this structure r²SCAN's gap is 4.41 eV, and direct."]}, "run_times": {"this_calculation": ["r²SCAN single point, 4 runs (2 atoms): from 1 s (8×8×8 k-mesh) to 3 s (5×5×5 k-mesh, spin-polarised) on 4 vCPUs, summing to 7 s.", "r²SCAN relaxation (2 atoms, 5×5×5 k-mesh, 4 steps): 2 s on 4 vCPUs (Intel Xeon 6975P-C).", "PBE0 relaxation (2 atoms, 4×4×4 k-mesh, 4 steps): 9 s on 16 vCPUs (Intel Xeon).", "r²SCAN single point with band energies, 2 runs (2 atoms, 5×5×5 k-mesh): 1 s (bands at 2 k-points) and 2 s (bands at 47 k-points) on 4 vCPUs (Intel Xeon).", "PBE0 single point (2 atoms, 4×4×4 k-mesh): 6 s on 16 vCPUs (Intel Xeon).", "Together these used 4.8 vCPU-minutes."]}}